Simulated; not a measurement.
{"formula": "C16H12Br2N4Zn", "space_group": "P-1", "property": "relaxed structure and formation energy", "method": {"name": "r²SCAN+rVV10", "program": "dft", "known_error": "On molecular and organic crystals with hydrogen in our tests, none with a Hubbard U, it put 14 formation energies 0.1 eV per atom below their measured enthalpies, and made volumes 5% too small, on average. Its competing phases and elements may have used any of our builds. Put on one zero, their energies agreed within 0.13 meV per atom in nine of ten, but about one magnetic run in fifty ended in another state."}, "notes": ["The hull is built from a list of measured and predicted phases of these elements, in the same method. Most of those were relaxed by a learned potential and then loosely by DFT, which in a few left the potential's cell as it was.", "The formation energy leaves out zero-point energy, which matters with so much hydrogen.", "The cohesive energy is relative to free atoms, and not to free molecules.", "An organic compound can lie far above the hull and still keep, since its bonds change only over high barriers.", "The groups are judged by their atoms' distances, and leave out bonds to metals.", "A label such as C1 counts that element's sites, in the structure's order.", "The formation energy is relative to hcp Zn, graphite, N₂ molecules, H₂ molecules and solid Br₂.", "Our list of phases has no other structure of this formula, so none was compared.", "In a crystal of molecules, the gap in r²SCAN+rVV10 was typically 35 to 45% narrower than by G₀W₀ in our tests."], "structure": {"cell": {"a": 7.202, "b": 8.268, "c": 13.894, "alpha": 84.43, "beta": 76.31, "gamma": 88.35}, "sites": [["Zn", "2i", 0.0364, 0.1686, 0.2585], ["C", "2i", 0.1854, 0.6423, 0.154], ["C", "2i", 0.1915, 0.6234, 0.4848], ["C", "2i", 0.2193, 0.3569, 0.956], ["C", "2i", 0.2307, 0.2486, 0.6067], ["C", "2i", 0.3094, 0.3436, 0.666], ["C", "2i", 0.3102, 0.4982, 0.9114], ["C", "2i", 0.3226, 0.2114, 0.9653], ["C", "2i", 0.3398, 0.8015, 0.5985], ["C", "2i", 0.3396, 0.1999, 0.5187], ["C", "2i", 0.3826, 0.3652, 0.1686], ["C", "2i", 0.3858, 0.6508, 0.1158], ["C", "2i", 0.3875, 0.6609, 0.4515], ["C", "2i", 0.4664, 0.7559, 0.5111], ["C", "2i", 0.4824, 0.7939, 0.071], ["C", "2i", 0.4898, 0.5042, 0.124], ["C", "2i", 0.4978, 0.3895, 0.6369], ["N", "2i", 0.0801, 0.6705, 0.5661], ["N", "2i", 0.0933, 0.5086, 0.1936], ["N", "2i", 0.1584, 0.7606, 0.6231], ["N", "2i", 0.1957, 0.369, 0.2007], ["H", "2i", 0.0657, 0.355, 0.985], ["H", "2i", 0.0817, 0.2133, 0.6311], ["H", "2i", 0.0974, 0.7512, 0.1511], ["H", "2i", 0.1244, 0.5504, 0.4415], ["H", "2i", 0.2186, 0.3828, 0.7337], ["H", "2i", 0.2327, 0.6111, 0.9025], ["H", "2i", 0.2437, 0.1035, 1.0007], ["H", "2i", 0.2788, 0.129, 0.472], ["H", "2i", 0.3874, 0.8738, 0.6494], ["H", "2i", 0.402, 0.9061, 0.0671], ["H", "2i", 0.4509, 0.2477, 0.1785], ["H", "2i", 0.4394, 0.5366, 0.3189], ["Br", "2i", 0.1345, 0.9245, 0.8516], ["Br", "2i", 0.2588, 0.9767, 0.3031]], "relaxed_in": "r²SCAN+rVV10", "before_relaxation": {"source": "a measured one from the Crystallography Open Database", "space_group": "P-1", "cell": {"a": 7.366, "b": 8.297, "c": 14.414, "alpha": 85.66, "beta": 75.23, "gamma": 88.39}, "sites": [["Zn", "2i", 0.0381, 0.1703, 0.2584], ["C", "2i", 0.185, 0.6408, 0.1562], ["C", "2i", 0.1939, 0.6288, 0.4865], ["C", "2i", 0.2304, 0.3551, 0.9513], ["C", "2i", 0.2413, 0.246, 0.5992], ["C", "2i", 0.315, 0.3341, 0.6613], ["C", "2i", 0.3204, 0.493, 0.9096], ["C", "2i", 0.3338, 0.2138, 0.959], ["C", "2i", 0.3356, 0.7966, 0.6003], ["C", "2i", 0.3462, 0.2028, 0.5151], ["C", "2i", 0.3784, 0.3683, 0.17], ["C", "2i", 0.3823, 0.6482, 0.1185], ["C", "2i", 0.3867, 0.6667, 0.4539], ["C", "2i", 0.4613, 0.7542, 0.5136], ["C", "2i", 0.4755, 0.7929, 0.0751], ["C", "2i", 0.4835, 0.5082, 0.1259], ["C", "2i", 0.4988, 0.3773, 0.6344], ["N", "2i", 0.0822, 0.6709, 0.5659], ["N", "2i", 0.0926, 0.5094, 0.1943], ["N", "2i", 0.157, 0.7594, 0.6239], ["N", "2i", 0.1955, 0.3712, 0.2032], ["H", "2i", 0.1004, 0.355, 0.9745], ["H", "2i", 0.1154, 0.2174, 0.6178], ["H", "2i", 0.1163, 0.7361, 0.1537], ["H", "2i", 0.1431, 0.5685, 0.4475], ["H", "2i", 0.2386, 0.3622, 0.7199], ["H", "2i", 0.2524, 0.5879, 0.9045], ["H", "2i", 0.2706, 0.1206, 0.9885], ["H", "2i", 0.2941, 0.1451, 0.4756], ["H", "2i", 0.3816, 0.8535, 0.6424], ["H", "2i", 0.409, 0.8888, 0.0701], ["H", "2i", 0.4424, 0.2711, 0.1753], ["H", "2i", 0.4515, 0.5641, 0.3255], ["Br", "2i", 0.1234, 0.9186, 0.8498], ["Br", "2i", 0.252, 0.9826, 0.3038]]}}, "values": {"formation_energy_eV_per_atom": -0.033, "energy_above_hull_meV_per_atom": 266, "cohesive_energy_eV_per_atom": 5.04, "band_gap_eV": 3.11, "gap_is_direct": false, "least_direct_gap_eV": 3.12, "density_g_per_cm3": 2.02, "volume_Å3_per_atom": 11.43, "magnetic_order": "none", "covalent_groups_of_non_metals_per_formula_unit": {"C8H6N2": 2}, "dimensions_of_bonding": 0, "is_polar": false, "nearest_neighbours_Å": {"C–H": 1.08, "C–N": 1.31, "C–C": 1.37, "Zn–N": 2.02, "Zn–Br": 2.37}, "neighbours": {"Zn": "2 N at 2.02 and 2.03 Å (105° apart) and 2 Br at 2.37 Å [ZnN₂Br₂ tetrahedron, angles 104 to 114°]", "C1, C2, C8 and C10": "1 H at 1.09 Å, 1 N at 1.31 to 1.32 Å and 1 C at 1.41 to 1.42 Å (N–C–C 122 to 124°)", "C3, C4, C5, C6, C7, C9, C14 and C16": "1 H at 1.08 to 1.09 Å and 2 C at 1.37 to 1.41 Å (C–C–C 119 to 121°)", "C11, C12, C13 and C15": "3 C at 1.40 to 1.42 Å", "N1 and N2": "1 C at 1.31 Å and 1 N at 1.36 Å (C–N–N 118°)", "N3 and N4": "1 C at 1.31 to 1.32 Å, 1 N at 1.36 Å (C–N–N 122°) and 1 Zn at 2.02 to 2.03 Å", "H1, H2, H3, H4, H5, H6, H7, H8, H9, H10, H11 and H12": "1 C at 1.08 to 1.09 Å", "Br1 and Br2": "1 Zn at 2.37 Å"}, "lowest_mixture_of_other_formulas": [{"formula": "C", "share_of_atoms": 0.457}, {"formula": "Zn(NH3)2(NH2)Br", "space_group": "P2_1/c", "share_of_atoms": 0.371, "formation_energy_eV_per_atom": -0.527, "structure_is_from": "OQMD"}, {"formula": "NH4Br", "space_group": "P-43m", "share_of_atoms": 0.171, "formation_energy_eV_per_atom": -0.6, "structure_is_from": "the Materials Project"}], "energy_above_that_mixture_meV_per_atom": 266}, "measured": ["Measured at an unlisted temperature: a = 7.366 Å, b = 8.297 Å, c = 14.414 Å, α = 85.66°, β = 75.23° and γ = 88.39° (Acta Crystallographica E, 2004; COD 2203451). The relaxed volume is 5.8% smaller. In the measured cell, the relaxed fractional coordinates put every atom but H within 0.12 Å of its measured place, and every H within 0.29 Å. A measured place of H is often rough, above all where it was found with X-rays, which hardly see H and put it too near the atom that it is bonded to."], "notes_on_the_results": {"notes": ["DFT reaches this structure both by itself and after a learned potential has taken the relaxation's first steps. No distortion of lower symmetry was looked for, except any that an order of spins or orbitals brings, so the crystal may be unstable against one.", "Its volume ends 6% smaller than in the measured structure from which it began. The calculation leaves out thermal and zero-point expansion.", "The strongest bonds, judged by their lengths, form separate ZnC₁₆N₄H₁₂Br₂ groups, and the shortest contact between those is H–H at 2.22 Å. Between atoms other than H it is C–C at 3.33 Å.", "No moments survive from a start with parallel spins.", "The band gap is indirect, from the zone-boundary point k = (0, 0.5, 0) to the zone-boundary point k = (0.5, 0.5, 0.5). The least direct gap lies at the zone-boundary point k = (0.5, 0.5, 0.5). Here k is in the reciprocal axes of the conventional cell."]}, "run_times": {"relaxation_and_ground_state": ["The learned potential PET-MAD, first guess at the structure, which DFT may not use (70 atoms): 28 s on 4 vCPUs (Intel Xeon).", "r²SCAN+rVV10 single point, 2 runs (70 atoms, 12 k-points, spin-polarised): 23 to 29 s each on 16 vCPUs (Intel Xeon).", "r²SCAN+rVV10 relaxation, 4 runs (70 atoms): from 17 s (12 k-points, 9 steps) to 58 s (12 k-points, 12 steps) on 16 vCPUs, summing to 2.5 min.", "r²SCAN+rVV10 single point with band energies, 2 runs (70 atoms, 18 k-points): 50 s (bands at 75 k-points) and 85 s (bands at 60 k-points) on 16 vCPUs (Intel Xeon).", "Together these used 91 vCPU-minutes."]}}